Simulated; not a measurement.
{"property": "XPS core-level shifts at a defect", "host": "germanium", "formula": "Ge", "space_group": "Fd-3m", "defect": "Si on a site of Ge next to an interstitial F", "symbol": "Si_Ge–F_i(+1)", "charge": 1, "series": ["Core-level shifts of Si in germanium", "Core-level shifts of F in germanium", "Core-level shifts of the host's atoms around a guest on a site of Ge next to an interstitial F in germanium"], "method": "Every value is calculated by DFT, and not measured, in the plane-wave PAW program VASP 6.6.1. The cell has 216 sites, on the measured lattice (at 298 K, doi:10.1107/S0021889875010965), with one mean-value k-point, a cutoff of 410 eV, a finer grid for the density than usual and the PAW files F, Ge_GW and Si_GW. The Ge that gets a hole has Ge_d_GW instead, whose d shell is in the valence, both with the hole and without, but not in the relaxation or the table of atoms. The start is the lowest state of this charge in an earlier search of many sites, shapes and spins, in r²SCAN and HSE06. Its relaxation is in the meta-GGA r²SCAN, as a closed shell. That state's bonds, charges and core levels are used to choose at most three atoms, within 5.5 Å of the defect. On that structure, r²SCAN, the screened hybrid HSE06 and the GGA PBEsol give each one's binding energy as the difference of two total energies (ΔSCF), without and with a whole core hole. Its electron leaves the cell, the valence electrons relax, and the atoms and the other core electrons are held. The hole has no spin, and there is no spin–orbit coupling. Such an energy holds a constant of the PAW file, so only its shift is given, from a reference in the same supercell. Our own code aligns each cell with the perfect one by its far atoms' core levels, and takes out the potential of a charged defect's images, as Kumagai and Oba's point charges (Phys. Rev. B 89, 195205) in the crystal's calculated static permittivity. Bader charges are from critic2, with the smooth valence density summed in the whole density's basins, so they can differ from all-electron ones. The warm-ups start from neutral atoms' density, which in a charged cell draws a harmless warning from VASP's mixer (BRMIX).", "definitions": "A positive shift is to a higher binding energy. It's that between two peaks of one sample, with one Fermi level, in the limit of few defects. A defect that moves the Fermi level also moves all the peaks together, which isn't counted. A charged defect's own potential is counted, with no screening by free carriers or by a nearby defect of the other sign. The initial-state part is from the Kohn–Sham core level in the ground state, and the screening part is the rest, which is negative where the electrons screen the hole better than at the reference. The final state is the one that an SCF with a closed shell reached, and there are no satellites, widths or intensities. Few atoms lie beside a dilute defect, so a shift doesn't show that its peak could be seen. A small v is a vacancy.", "lab_check": "This method missed its lab check, whose mark was a mean miss of 25%. On 36 shifts of a host's atom with one or two known bonds changed, r²SCAN's mean miss was 0.63 eV, or 56% of the measured shifts' mean size (59% in HSE06 and 52% in PBEsol). Of the 34 that were measured at 0.3 eV or more, it gave 33 the right sign and 1 almost no shift, but it gave the smaller shift of Si–H in silicon the wrong sign. All are lines of O, C, Si, Ge or As, so no metal's line was checked, and none was measured at a lone defect in a bulk crystal. They are of the same bond at a surface, at an interface or in a film, where its strain, screening and charge differ. Our shift was too large in 13 of the 14 where our defect was charged (mostly O–H), and too small in 15 of the 22 where it was neutral. On 6 shifts between two forms of a guest, mostly in heavily doped or implanted samples, r²SCAN's mean miss was 2.55 eV (89%), with every sign right. Most of that miss is from two shifts in SiO₂ between forms of opposite charge, which it made about 2.5 times too large.", "known_error": "In our tests in r²SCAN, a cell about twice as large moved 35 shifts at 16 charged defects by a mean 0.02 eV (1.5% of their mean size) and at most 0.08, and 12 shifts at 6 neutral ones by a mean 0.04 eV (6%) and at most 0.15, at a deep defect in silicon. A cutoff of 600 eV with harder PAW files for the light elements moved 20 shifts by a mean 0.01 eV (0.7%). Like atoms' core levels in the perfect cells differ by up to 0.04 eV, and mostly by under 0.01, so a shift of under 0.1 eV means little. Searching 61 defects again, with three times the random moves, found a lower state at 7 of their 183 stable charges (4%).", "notes": ["With one k-point, atoms that should be alike beside a deep defect in silicon can differ in their places and shifts, and the most shifted of them is the one given. This host's narrow gap probably gives it the same error.", "In our tests on a few gas molecules, the frozen core of this PAW file for Si made Si 2p shifts about 10% larger than all-electron ΔSCF's in PySCF with bonds to F or Cl, and about 20% with bonds to O."], "lines": [{"line": "Si 2p", "atom": "Si1", "which": "the defect's own Si", "neighbours_in_r²SCAN": "1 F at 1.69 Å and 3 Ge at 2.38 Å", "Bader_charge_in_r²SCAN_e": 0.87, "against": "the line of Si_Ge(0) in the same crystal", "shift_eV": {"r²SCAN": 1.25, "HSE06": 1.29, "PBEsol": 1.09}, "agreement_between_methods": "The three methods agree on the sign. They span 0.20 eV, or 17% of their mean size.", "parts_in_r²SCAN_eV": {"initial_state": 1.03, "screening": 0.22}, "alignment_and_images_included_in_r²SCAN_eV": 0.16, "reference_sites_in_r²SCAN": [{"neighbours": "4 Ge at 2.41 Å", "Bader_charge_e": 0.35}]}, {"line": "F 1s", "atom": "F2", "which": "the defect's own F", "neighbours_in_r²SCAN": "1 Si at 1.69 Å and 1 Ge at 1.99 Å", "Bader_charge_in_r²SCAN_e": -0.9, "against": "the line of F_i(-1) in the same crystal", "shift_eV": {"r²SCAN": 4.85, "HSE06": 4.97, "PBEsol": 4.47}, "agreement_between_methods": "The three methods agree on the sign. They span 0.50 eV, or 10% of their mean size.", "parts_in_r²SCAN_eV": {"initial_state": 4.12, "screening": 0.73}, "alignment_and_images_included_in_r²SCAN_eV": 0.31, "reference_sites_in_r²SCAN": [{"neighbours": "10 Ge at 2.37 to 2.86 Å", "Bader_charge_e": -0.85}]}, {"line": "Ge 2p", "atom": "Ge3", "which": "the Ge whose bonds the defect changes most, or one of several such, which is on or near a site of its own, 2.0 Å from the nearest part of the defect", "neighbours_in_r²SCAN": "1 F at 1.99 Å and 3 Ge at 2.42 Å", "Bader_charge_in_r²SCAN_e": 0.34, "against": "the line of Ge in the perfect crystal", "note": "With the hole the far atoms feel only part of the charge that they do of a hole in the perfect crystal (67% in r²SCAN). So some charge may have fallen towards that hole, or another final state may lie close by, and this shift is less sure.", "shift_eV": {"r²SCAN": 0.96, "HSE06": 1.08}, "no_value": {"PBEsol": "With the core hole, the far atoms feel about half of the usual charge or less, by a rough test of ours. So unless a filled defect level is only polarised, the valence band may have given the defect much of an electron, leaving a hole spread over the cell, whose energy this cell can't give."}, "agreement_between_methods": "The two methods agree on the sign. They span 0.12 eV, or 12% of their mean size.", "parts_in_r²SCAN_eV": {"initial_state": 0.97, "screening": -0.01}, "alignment_and_images_included_in_r²SCAN_eV": 0.17, "reference_sites_in_r²SCAN": [{"neighbours": "4 Ge at 2.45 Å", "Bader_charge_e": 0.0}]}], "structure_in_r²SCAN": {"shape": "One Si lies 0.52 Å from a 4-fold site of Ge, with 1 F at 1.69 Å and 3 Ge at 2.38 Å. One F lies between the sites, with 1 Si at 1.69 Å and 1 Ge at 1.99 Å. Those two atoms are 1.69 Å apart.", "largest_force_eV_per_Å": 0.03, "triplet_above_the_closed_shell_at_this_structure_and_k_point_eV": 0.73, "nearest_and_most_shifted_atoms": {"columns": "atom, x, y and z (Å from the defect's middle), Bader charge (e), and initial-state shift (eV; F 1s, Ge 2p and Si 2p) from its own site in the perfect crystal, or for one of the defect's own atoms from its reference. The initial-state shifts of Ge are rough here, with the d shell frozen, which has moved them by up to 0.6 eV, or more than their size", "rows": ["Si1 -0.496 -0.500 -0.467 +0.87 +1.03", "F2 0.497 0.501 0.467 -0.90 +4.12", "Ge3 1.626 1.621 1.665 +0.34 +1.06", "Ge4 -1.699 1.166 -1.661 -0.09 +0.08", "Ge5 1.172 -1.702 -1.658 -0.09 +0.09", "Ge6 -1.686 -1.692 1.213 -0.10 +0.09", "Ge7 2.747 2.742 -0.169 -0.01 +0.23", "Ge8 -0.213 2.731 2.776 -0.01 +0.24", "Ge9 2.735 -0.219 2.775 -0.01 +0.24", "Ge10 -3.090 -3.096 -0.195 +0.00 +0.13", "Ge11 -0.234 -3.101 -3.063 +0.00 +0.13", "Ge12 -3.098 -0.240 -3.065 +0.00 +0.13", "Ge13 -0.197 2.599 -2.986 +0.01 +0.25", "Ge14 2.604 -0.202 -2.986 +0.01 +0.25", "Ge15 -3.023 2.597 -0.162 +0.01 +0.26", "Ge16 2.602 -3.029 -0.162 +0.01 +0.26", "Ge17 1.202 4.041 -1.565 +0.01 +0.27", "Ge18 4.046 1.197 -1.565 +0.01 +0.27", "Ge19 -1.604 4.041 1.234 +0.01 +0.27", "Ge20 4.046 -1.609 1.234 +0.01 +0.27", "Ge21 1.197 -1.612 4.087 +0.01 +0.26"]}, "references": {"F_i(-1)": "One F lies between the sites, with 10 Ge at 2.37 to 2.86 Å.", "Si_Ge(0)": "One Si lies on a 4-fold site of Ge, with 4 Ge at 2.41 Å."}, "primitive_cell_Å": ["0.0000 2.8289 -2.8289", "-2.8285 -2.8288 0.0000", "0.0000 2.8289 2.8289"], "supercell_matrix": [[3, 6, 3], [3, 0, 3], [3, 0, -3]], "nearest_image_Å": 17}, "run_times": ["r²SCAN relaxation in VASP, with core levels and a triplet's single point, 3 runs (216 to 217 atoms): 640 to 2,688 s each on 16 vCPUs (AMD EPYC).", "r²SCAN relaxation of the perfect cell in VASP, with core levels (216 atoms): 403 s on 16 vCPUs (AMD EPYC).", "r²SCAN single point in VASP, and its Bader charges in critic2, 4 runs (216 to 217 atoms): 897 to 1,315 s each on 16 vCPUs (AMD EPYC, Intel Xeon).", "r²SCAN single points without a core hole and with each, in VASP, from a semilocal warm-up, 5 runs (216 to 217 atoms): 1,184 to 1,684 s each on 16 vCPUs (AMD EPYC, Intel Xeon).", "HSE06 single point without a core hole, in VASP, from a semilocal warm-up, 6 runs (216 to 217 atoms): 1,335 to 2,499 s each on 16 vCPUs (AMD EPYC, Intel Xeon).", "HSE06 single point with a core hole, in VASP, from a semilocal warm-up, 6 runs (216 to 217 atoms): 1,423 to 2,873 s each on 16 vCPUs (AMD EPYC).", "PBEsol single points without a core hole and with each, in VASP, from a semilocal warm-up, 5 runs (216 to 217 atoms): 281 to 889 s each on 16 vCPUs (AMD EPYC, Intel Xeon).", "PBEsol single point without a core hole, in VASP, from a semilocal warm-up (216 atoms): 180 s on 16 vCPUs (AMD EPYC)."]}